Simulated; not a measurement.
{"formula": "SrIr2O6", "space_group": "P-31m", "property": "Bader charges", "method": {"name": "r²SCAN, with Bader's analysis of the density", "program": "our DFT code", "known_error": "In our tests on over 100 crystals, our DFT code's and VASP's mean charges of an element differed by 0.01 e in the median, and by about 0.3 e at most, in perchlorates, where our DFT code's match a calculation with all the electrons."}, "notes": ["A Bader charge is not an oxidation state: in a salt it's usually smaller, and in an alloy it also counts how the atoms share the space.", "Our own script averages the atoms' charges, and gives any maximum of the density on a bond between two like atoms of a non-metal or metalloid to those atoms.", "The values leave out spin–orbit coupling.", "The remaining notes are on the crystal's structure and ground state.", "The ground state's two gaps alone don't show whether spin–orbit coupling has inverted the bands.", "With spin–orbit coupling a gap in r²SCAN is usually too narrow, unless the bands are inverted, so it needn't be nearer the real one than the gap without.", "The magnetic orders were compared without spin–orbit coupling, which is strong on Ir, and can change which is lowest.", "r²SCAN can choose the wrong magnetic order, or give one to a crystal that really has none."], "caution": "The crystal's structure or ground state is in some doubt; see the notes after the results.", "values": {"mean_charges_e": {"Sr": 1.71, "Ir": 2.03, "O": -0.96}, "mean_basin_volumes_Å3": {"Sr": 17.8, "Ir": 11.8, "O": 14.2}}, "structure": {"cell": {"a": 5.246, "c": 5.305}, "sites": [["Sr", "1a", 0, 0, 0], ["Ir", "2d", "1/3", "2/3", 0.5], ["O", "6k", 0.3708, 0, 0.3025]], "relaxed_in": "r²SCAN", "starting_structure": "a calculated one, made by putting other elements into a structure from the Materials Project or the Crystallography Open Database and relaxing it with the learned potential PET-OMat"}, "ground_state": {"method": "r²SCAN", "program": "our DFT code", "energy_above_hull_meV_per_atom": 13, "magnetic_order": "antiferromagnetic", "kind_of_order_is_decided_in_this_method": false}, "notes_on_the_results": {"notes": ["The remaining notes are on the crystal's structure and ground state.", "The magnetic order is undecided, since the states that were compared may fill their orbitals differently.", "In its magnetic order, a distortion strains the crystal by up to 1.7% and shifts atoms by up to 0.04 Å, which is averaged out in the structure that is given.", "Without a U, the gap in r²SCAN of a compound with moments on an open d shell can be several times too narrow.", "By the formula's charges, its Ir has four 5d electrons, and in an octahedron spin–orbit coupling usually leaves such an ion with no moment (J = 0). So the real crystal may well have no moments on Ir, and no order of them. In our tests K₂OsBr₆ and Ba₂YIrO₆ kept their moments even with the coupling, though both are really non-magnetic (Warzanowski et al., doi:10.1103/PhysRevB.108.125120, 2023; and Hammerath et al., arXiv:1707.06027, 2017)."]}, "run_times": {"this_property": ["Our DFT code, r²SCAN single point with Bader charges (18 atoms, 150 k-points, spin-polarised): 21 s on 16 vCPUs (AMD EPYC)."]}}